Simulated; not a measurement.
{"formula": "CaBi2S4", "space_group": "R-3m", "property": "refractive index and optical absorption", "method": {"name": "r²SCAN with spin–orbit coupling, by independent particles, with the shift that would give HSE06's gap without the coupling, and without excitons, local fields or phonons", "program": "dft", "known_error": "In our tests it missed 15 measured gaps of compounds of Tl, Pb or Bi by 0.4 eV on average, mostly too low, and eight refractive indices were 4% too high."}, "notes": ["Each transition is smeared by 0.1 eV, which limits how well an onset is placed.", "Local fields would lower the index and the absorption most for light polarised perpendicular to its layers. In our tests on four layered semiconductors, that index less the one within the layers was 0.2 to 0.6 too high, so a large birefringence may be half the real one, and a small one many times too small or of the wrong sign.", "The remaining notes are on the crystal's structure and ground state.", "Without spin–orbit coupling, the gap in r²SCAN+rVV10 of a compound of Pb, Bi or Po can be far wider than the real one, as it is in PbTe and Bi₂Te₃.", "With spin–orbit coupling a gap in r²SCAN+rVV10 is usually too narrow, so it needn't be nearer the real one than the gap without."], "values": {"refractive_index_at_long_wavelengths": 3.16, "electronic_permittivity": 9.95, "refractive_index_at_589_nm": 3.74, "refractive_index_at_589_nm_by_polarisation": {"across c": 3.91, "along c": 3.41}, "birefringence_at_long_wavelengths": 0.278, "birefringence_at_589_nm": 0.503, "abbe_number": null, "onset_of_direct_absorption_at_1_per_μm_eV": 1.25, "onset_above_band_gap_eV": 0.09, "onset_of_direct_absorption_at_10_per_μm_eV": 2.03, "direct_absorption_at_589_nm_per_μm": 13, "efficiency_of_an_ideal_solar_cell_0.5_μm_thick_by_direct_absorption_percent": 29.9}, "structure": {"cell": {"a": 4.021, "c": 38.031}, "sites": [["Ca", "3a", 0, 0, 0], ["Bi", "6c", 0, 0, 0.4258], ["S", "6c", 0, 0, 0.1298], ["S", "6c", 0, 0, 0.291]], "relaxed_in": "r²SCAN+rVV10", "starting_structure": "a guess, made by putting other elements into a structure that a learned potential had relaxed, and scaling its cell"}, "ground_state": {"method": "r²SCAN+rVV10", "program": "dft", "energy_above_hull_meV_per_atom": 38, "magnetic_order": "none"}, "notes_on_the_results": {"notes": ["Every transition is moved up by 0.30 eV, which without the coupling would make the least direct gap 1.86 eV, as in HSE06. The coupling narrows r²SCAN's least direct gap by 0.70 eV, to 0.86 eV, which the shift makes 1.16 eV. It narrows r²SCAN's band gap by 0.70 eV, and the same change turns the 1.86 eV in HSE06 into 1.16 eV.", "Some polarisation reaches 1 per μm at 1.23 eV, and at 1.38 eV all of them do, a spread of 0.15 eV. By axis, it is first reached at 1.23 eV across c and 1.38 eV along c.", "Up to 8 eV, the mean ε₂, smoothed by 0.1 eV, has peaks of 13 at 4.2 eV and 14 at 5.4 eV.", "Light of 589 nm lies above the direct gap, so the index there is the real part of a complex one, which we haven't tested and which can change fast with the wavelength. The mean index doesn't rise from 656 nm to 486, where it is 3.70 and 3.66, so it has no Abbe number.", "Sunlight (AM1.5G) offers 42.0 mA/cm² above the band gap of 1.16 eV, of which a film 500 nm thick on a mirror, with no reflection at its front, absorbs 37.6. With only the radiative loss of a perfect absorber with that gap, a film's efficiency would be 29.9%.", "Without the coupling, by the same functional and shift, absorption would reach 1 per μm at 2.23 eV, which is 0.37 eV above its band gap of 1.86 eV; at 589 nm the absorption would be 0.31 per μm and the index 3.38; a film's efficiency would be 16.1%."]}, "run_times": {"this_property": ["r²SCAN single point, 2 runs (7 atoms): 5 s (64 k-points) and 7 s (256 k-points) on 4 vCPUs (AMD EPYC).", "r²SCAN single point with band energies, 2 runs (7 atoms, 64 k-points): 6 s (bands at 3 k-points) and 9 s (bands at 48 k-points) on 4 vCPUs (AMD EPYC).", "HSE06 single point with band energies (7 atoms, 64 k-points, bands at 1 k-point): 11 s on 16 vCPUs (AMD EPYC).", "r²SCAN+SOC single point with band energies (7 atoms, 64 k-points, with a search for the band edges over many further k-points): 10 s on 16 vCPUs (AMD EPYC).", "r²SCAN+SOC single point with independent-particle optics (7 atoms, 128 k-points, 8,192-point k-mesh for the optics, 140 bands): 3.8 min on 16 vCPUs (AMD EPYC).", "r²SCAN single point with independent-particle optics (7 atoms, 128 k-points, 8,192-point k-mesh for the optics, 70 bands): 33 s on 16 vCPUs (AMD EPYC).", "r²SCAN single point with independent-particle optics (7 atoms, 98 k-points, 70 bands, k·p interpolation between the k-points): 21 s on 4 vCPUs (AMD EPYC).", "Together these used 79 vCPU-minutes."]}}